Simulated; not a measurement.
{"formula": "BaCoNbO5", "space_group": "C2/c", "property": "Bader charges", "method": {"name": "r²SCAN+U (U = 2.3 eV on Co), with Bader's analysis of the density", "program": "our DFT code", "known_error": "In our tests on over 100 crystals, our DFT code's and VASP's mean charges of an element differed by 0.01 e in the median, and by about 0.3 e at most, in perchlorates, where our DFT code's match a calculation with all the electrons."}, "notes": ["A Bader charge is not an oxidation state: in a salt it's usually smaller, and in an alloy it also counts how the atoms share the space.", "Our own script averages the atoms' charges, and gives any maximum of the density on a bond between two like atoms of a non-metal or metalloid to those atoms.", "The remaining notes are on the crystal's structure and ground state.", "In our tests on oxides, the gap in r²SCAN with a U missed measured ones by 0.5 eV on average, and was about as often too wide as too narrow.", "r²SCAN+U can choose the wrong magnetic order, or give one to a crystal that really has none."], "values": {"mean_charges_e": {"Ba": 1.62, "Co": 1.65, "Nb": 2.89, "O": -1.23}, "mean_basin_volumes_Å3": {"Ba": 23.2, "Co": 10.2, "Nb": 9.0, "O": 14.6}}, "structure": {"cell": {"a": 6.88, "b": 9.598, "c": 7.525, "beta": 111.66}, "sites": [["Ba", "4e", 0, 0.3306, 0.25], ["Co", "4e", 0, 0.6842, 0.25], ["Nb", "4a", 0, 0, 0], ["O", "4e", 0, 0.0559, 0.25], ["O", "8f", 0.0824, 0.1935, 0.5966], ["O", "8f", 0.1987, 0.4377, 0.9127]], "relaxed_in": "r²SCAN+U (U = 2.3 eV on Co)", "starting_structure": "a calculated one from the Alexandria database"}, "ground_state": {"method": "r²SCAN+U", "program": "our DFT code", "energy_above_hull_meV_per_atom": 96, "magnetic_order": "antiferromagnetic"}, "run_times": {"this_property": ["Our DFT code, r²SCAN+U single point with Bader charges (32 atoms, 90 k-points, spin-polarised): 59 s on 16 vCPUs (AMD EPYC)."]}}